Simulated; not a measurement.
{"series": "A molecule breaks one of a surface atom's bonds (the etchant: NH₃; the proton's relay: none; the surface: Si(100)-(2×1), with one H on each dimer atom; the site: 1; the atom's end groups: H; the atom's bonds to the solid: 3; the kind of bond: one to the solid)", "what_changes": "the bond", "about": "These values are gathered from the members' own records, and the series may have further members that aren't given here. A pair of members is compared in the methods that have both. The methods disagree on it if two put it in opposite orders, each by more than any stated margin, and it's otherwise too close to tell if one is within that margin. Signs are counted likewise. A percentage is null where the mean size is within the margin. Agreement between methods doesn't show that they're right.", "quantities": [{"quantity": "the barrier from the lowest earlier minimum on the surface to the saddle, in eV", "methods_and_checks": ["Plane-wave PAW DFT on slabs in the DFT code, with no zero-point terms. A learned potential proposed the structures, r²SCAN+rVV10 converged them, and any other method is a single point on those. Where 17 saddles from the same search were set against experiments, mostly for small molecules on silicon and metals, r²SCAN+rVV10's energy from the gas was off by 0.38 eV on average (70% of their mean size), and too low in 16. Against seven measured activation energies of eliminations from silanes, halodisilanes and germanes in the gas, r²SCAN+rVV10 with zero-point terms was off by 0.18 eV on average (8%), and missed our mark on the changes between like reactions (0.28 eV off, or about 100% of their mean size). On those molecules ωB97M-V (7%) and CCSD(T) (5%) met our marks. The highest step of one atom's removal didn't predict the measured activation energies of eight whole etches of Si and SiO₂, and missed our mark. Three of those, all by halogens or their atoms, had a stage for which no path to a stable product was found, and the other five were off by 0.8 eV on average (about 80%). RPBE has no dispersion term, so can put a state that dispersion binds, as it does a large adsorbed molecule, far too high. The methods' agreement is therefore also counted without it. A value “on a cluster” is a hybrid's on the slab, corrected to the named method on a cluster that is cut from it, and so isn't independent of that hybrid's."], "members": [{"member": "to *Si (a back bond)", "note": "Its own record lists a doubt.", "r²SCAN+rVV10": 1.47, "CCSD(T) on a cluster": 1.7, "HSE06-D3(BJ)": 1.51, "rev-vdW-DF2": 1.41, "RPBE": 1.49, "ωB97M-V": 1.65}, {"member": "to *SiH (a dimer bond)", "note": "Its own record lists a doubt.", "r²SCAN+rVV10": 0.99, "CCSD(T) on a cluster": 1.12, "HSE06-D3(BJ)": 0.92, "rev-vdW-DF2": 0.92, "RPBE": 1.08, "ωB97M-V": 1.07}], "agreement": {"margin": 0.03, "all methods but CCSD(T) on a cluster and RPBE": {"on_each_member's_sign": {"agree": 2, "disagree": 0}, "on_each_pair's_order": {"agree": 1, "disagree": 0}}, "all methods": {"on_each_member's_sign": {"agree": 2, "disagree": 0}, "on_each_pair's_order": {"agree": 1, "disagree": 0}}, "HSE06-D3(BJ) against r²SCAN+rVV10": {"on_each_member's_sign": {"agree": 2, "disagree": 0}, "on_each_pair's_order": {"agree": 1, "disagree": 0}, "mean_difference": -0.015, "mean_absolute_difference_as_percent_of_the_mean_size": 4.5, "mean_absolute_difference_in_changes_between_members_as_percent_of_their_mean_size": 22.9}, "rev-vdW-DF2 against r²SCAN+rVV10": {"on_each_member's_sign": {"agree": 2, "disagree": 0}, "on_each_pair's_order": {"agree": 1, "disagree": 0}, "mean_difference": -0.065, "mean_absolute_difference_as_percent_of_the_mean_size": 5.3, "mean_absolute_difference_in_changes_between_members_as_percent_of_their_mean_size": 2.1}, "ωB97M-V against r²SCAN+rVV10": {"on_each_member's_sign": {"agree": 2, "disagree": 0}, "on_each_pair's_order": {"agree": 1, "disagree": 0}, "mean_difference": 0.13, "mean_absolute_difference_as_percent_of_the_mean_size": 10.6, "mean_absolute_difference_in_changes_between_members_as_percent_of_their_mean_size": 20.8}, "CCSD(T) on a cluster against r²SCAN+rVV10": {"on_each_member's_sign": {"agree": 2, "disagree": 0}, "on_each_pair's_order": {"agree": 1, "disagree": 0}, "mean_difference": 0.18, "mean_absolute_difference_as_percent_of_the_mean_size": 14.6, "mean_absolute_difference_in_changes_between_members_as_percent_of_their_mean_size": 20.8}, "RPBE against r²SCAN+rVV10": {"on_each_member's_sign": {"agree": 2, "disagree": 0}, "on_each_pair's_order": {"agree": 1, "disagree": 0}, "mean_difference": 0.055, "mean_absolute_difference_as_percent_of_the_mean_size": 4.5, "mean_absolute_difference_in_changes_between_members_as_percent_of_their_mean_size": 14.6}}}, {"quantity": "the largest rise on the whole way from the reactants to the products, any desorption included, in eV", "methods_and_checks": ["Plane-wave PAW DFT on slabs in the DFT code, with no zero-point terms. A learned potential proposed the structures, r²SCAN+rVV10 converged them, and any other method is a single point on those. Where 17 saddles from the same search were set against experiments, mostly for small molecules on silicon and metals, r²SCAN+rVV10's energy from the gas was off by 0.38 eV on average (70% of their mean size), and too low in 16. Against seven measured activation energies of eliminations from silanes, halodisilanes and germanes in the gas, r²SCAN+rVV10 with zero-point terms was off by 0.18 eV on average (8%), and missed our mark on the changes between like reactions (0.28 eV off, or about 100% of their mean size). On those molecules ωB97M-V (7%) and CCSD(T) (5%) met our marks. The highest step of one atom's removal didn't predict the measured activation energies of eight whole etches of Si and SiO₂, and missed our mark. Three of those, all by halogens or their atoms, had a stage for which no path to a stable product was found, and the other five were off by 0.8 eV on average (about 80%). RPBE has no dispersion term, so can put a state that dispersion binds, as it does a large adsorbed molecule, far too high. The methods' agreement is therefore also counted without it. A value “on a cluster” is a hybrid's on the slab, corrected to the named method on a cluster that is cut from it, and so isn't independent of that hybrid's."], "members": [{"member": "to *Si (a back bond)", "note": "Its own record lists a doubt.", "r²SCAN+rVV10": 1.47, "CCSD(T) on a cluster": 1.7, "HSE06-D3(BJ)": 1.51, "rev-vdW-DF2": 1.41, "RPBE": 1.65, "ωB97M-V": 1.65}, {"member": "to *SiH (a dimer bond)", "note": "Its own record lists a doubt.", "r²SCAN+rVV10": 0.99, "CCSD(T) on a cluster": 1.12, "HSE06-D3(BJ)": 0.92, "rev-vdW-DF2": 0.92, "RPBE": 1.18, "ωB97M-V": 1.07}], "agreement": {"margin": 0.03, "all methods but CCSD(T) on a cluster and RPBE": {"on_each_member's_sign": {"agree": 2, "disagree": 0}, "on_each_pair's_order": {"agree": 1, "disagree": 0}}, "all methods": {"on_each_member's_sign": {"agree": 2, "disagree": 0}, "on_each_pair's_order": {"agree": 1, "disagree": 0}}, "HSE06-D3(BJ) against r²SCAN+rVV10": {"on_each_member's_sign": {"agree": 2, "disagree": 0}, "on_each_pair's_order": {"agree": 1, "disagree": 0}, "mean_difference": -0.015, "mean_absolute_difference_as_percent_of_the_mean_size": 4.5, "mean_absolute_difference_in_changes_between_members_as_percent_of_their_mean_size": 22.9}, "rev-vdW-DF2 against r²SCAN+rVV10": {"on_each_member's_sign": {"agree": 2, "disagree": 0}, "on_each_pair's_order": {"agree": 1, "disagree": 0}, "mean_difference": -0.065, "mean_absolute_difference_as_percent_of_the_mean_size": 5.3, "mean_absolute_difference_in_changes_between_members_as_percent_of_their_mean_size": 2.1}, "ωB97M-V against r²SCAN+rVV10": {"on_each_member's_sign": {"agree": 2, "disagree": 0}, "on_each_pair's_order": {"agree": 1, "disagree": 0}, "mean_difference": 0.13, "mean_absolute_difference_as_percent_of_the_mean_size": 10.6, "mean_absolute_difference_in_changes_between_members_as_percent_of_their_mean_size": 20.8}, "CCSD(T) on a cluster against r²SCAN+rVV10": {"on_each_member's_sign": {"agree": 2, "disagree": 0}, "on_each_pair's_order": {"agree": 1, "disagree": 0}, "mean_difference": 0.18, "mean_absolute_difference_as_percent_of_the_mean_size": 14.6, "mean_absolute_difference_in_changes_between_members_as_percent_of_their_mean_size": 20.8}, "RPBE against r²SCAN+rVV10": {"on_each_member's_sign": {"agree": 2, "disagree": 0}, "on_each_pair's_order": {"agree": 1, "disagree": 0}, "mean_difference": 0.185, "mean_absolute_difference_as_percent_of_the_mean_size": 15.0, "mean_absolute_difference_in_changes_between_members_as_percent_of_their_mean_size": 2.1}}}, {"quantity": "the saddle's energy from the gas, in eV", "methods_and_checks": ["Plane-wave PAW DFT on slabs in the DFT code, with no zero-point terms. A learned potential proposed the structures, r²SCAN+rVV10 converged them, and any other method is a single point on those. Where 17 saddles from the same search were set against experiments, mostly for small molecules on silicon and metals, r²SCAN+rVV10's energy from the gas was off by 0.38 eV on average (70% of their mean size), and too low in 16. Against seven measured activation energies of eliminations from silanes, halodisilanes and germanes in the gas, r²SCAN+rVV10 with zero-point terms was off by 0.18 eV on average (8%), and missed our mark on the changes between like reactions (0.28 eV off, or about 100% of their mean size). On those molecules ωB97M-V (7%) and CCSD(T) (5%) met our marks. The highest step of one atom's removal didn't predict the measured activation energies of eight whole etches of Si and SiO₂, and missed our mark. Three of those, all by halogens or their atoms, had a stage for which no path to a stable product was found, and the other five were off by 0.8 eV on average (about 80%). RPBE has no dispersion term, so can put a state that dispersion binds, as it does a large adsorbed molecule, far too high. The methods' agreement is therefore also counted without it. A value “on a cluster” is a hybrid's on the slab, corrected to the named method on a cluster that is cut from it, and so isn't independent of that hybrid's."], "members": [{"member": "to *Si (a back bond)", "note": "Its own record lists a doubt.", "r²SCAN+rVV10": 1.22, "CCSD(T) on a cluster": 1.42, "HSE06-D3(BJ)": 1.24, "rev-vdW-DF2": 1.18, "RPBE": 1.65, "ωB97M-V": 1.34}, {"member": "to *SiH (a dimer bond)", "note": "Its own record lists a doubt.", "r²SCAN+rVV10": 0.77, "CCSD(T) on a cluster": 0.88, "HSE06-D3(BJ)": 0.7, "rev-vdW-DF2": 0.72, "RPBE": 1.18, "ωB97M-V": 0.81}], "agreement": {"margin": 0.03, "all methods but CCSD(T) on a cluster and RPBE": {"on_each_member's_sign": {"agree": 2, "disagree": 0}, "on_each_pair's_order": {"agree": 1, "disagree": 0}}, "all methods": {"on_each_member's_sign": {"agree": 2, "disagree": 0}, "on_each_pair's_order": {"agree": 1, "disagree": 0}}, "HSE06-D3(BJ) against r²SCAN+rVV10": {"on_each_member's_sign": {"agree": 2, "disagree": 0}, "on_each_pair's_order": {"agree": 1, "disagree": 0}, "mean_difference": -0.025, "mean_absolute_difference_as_percent_of_the_mean_size": 4.5, "mean_absolute_difference_in_changes_between_members_as_percent_of_their_mean_size": 20.0}, "rev-vdW-DF2 against r²SCAN+rVV10": {"on_each_member's_sign": {"agree": 2, "disagree": 0}, "on_each_pair's_order": {"agree": 1, "disagree": 0}, "mean_difference": -0.045, "mean_absolute_difference_as_percent_of_the_mean_size": 4.5, "mean_absolute_difference_in_changes_between_members_as_percent_of_their_mean_size": 2.2}, "ωB97M-V against r²SCAN+rVV10": {"on_each_member's_sign": {"agree": 2, "disagree": 0}, "on_each_pair's_order": {"agree": 1, "disagree": 0}, "mean_difference": 0.08, "mean_absolute_difference_as_percent_of_the_mean_size": 8.0, "mean_absolute_difference_in_changes_between_members_as_percent_of_their_mean_size": 17.8}, "CCSD(T) on a cluster against r²SCAN+rVV10": {"on_each_member's_sign": {"agree": 2, "disagree": 0}, "on_each_pair's_order": {"agree": 1, "disagree": 0}, "mean_difference": 0.155, "mean_absolute_difference_as_percent_of_the_mean_size": 15.6, "mean_absolute_difference_in_changes_between_members_as_percent_of_their_mean_size": 20.0}, "RPBE against r²SCAN+rVV10": {"on_each_member's_sign": {"agree": 2, "disagree": 0}, "on_each_pair's_order": {"agree": 1, "disagree": 0}, "mean_difference": 0.42, "mean_absolute_difference_as_percent_of_the_mean_size": 42.2, "mean_absolute_difference_in_changes_between_members_as_percent_of_their_mean_size": 4.4}}}, {"quantity": "the adsorption energy, in eV", "methods_and_checks": ["Plane-wave PAW DFT on slabs in the DFT code, with no zero-point terms. A learned potential proposed the structures, r²SCAN+rVV10 converged them, and any other method is a single point on those. Where 17 saddles from the same search were set against experiments, mostly for small molecules on silicon and metals, r²SCAN+rVV10's energy from the gas was off by 0.38 eV on average (70% of their mean size), and too low in 16. Against seven measured activation energies of eliminations from silanes, halodisilanes and germanes in the gas, r²SCAN+rVV10 with zero-point terms was off by 0.18 eV on average (8%), and missed our mark on the changes between like reactions (0.28 eV off, or about 100% of their mean size). On those molecules ωB97M-V (7%) and CCSD(T) (5%) met our marks. The highest step of one atom's removal didn't predict the measured activation energies of eight whole etches of Si and SiO₂, and missed our mark. Three of those, all by halogens or their atoms, had a stage for which no path to a stable product was found, and the other five were off by 0.8 eV on average (about 80%). RPBE has no dispersion term, so can put a state that dispersion binds, as it does a large adsorbed molecule, far too high. The methods' agreement is therefore also counted without it. A value “on a cluster” is a hybrid's on the slab, corrected to the named method on a cluster that is cut from it, and so isn't independent of that hybrid's."], "members": [{"member": "to *Si (a back bond)", "note": "Its own record lists a doubt.", "r²SCAN+rVV10": -0.25, "CCSD(T) on a cluster": -0.28, "HSE06-D3(BJ)": -0.27, "rev-vdW-DF2": -0.23, "RPBE": 0.16, "ωB97M-V": -0.31}, {"member": "to *SiH (a dimer bond)", "note": "Its own record lists a doubt.", "r²SCAN+rVV10": -0.22, "CCSD(T) on a cluster": -0.24, "rev-vdW-DF2": -0.2, "RPBE": 0.1}]}, {"quantity": "the reaction energy, in eV", "methods_and_checks": ["Plane-wave PAW DFT on slabs in the DFT code, with no zero-point terms. A learned potential proposed the structures, r²SCAN+rVV10 converged them, and any other method is a single point on those. Where 17 saddles from the same search were set against experiments, mostly for small molecules on silicon and metals, r²SCAN+rVV10's energy from the gas was off by 0.38 eV on average (70% of their mean size), and too low in 16. Against seven measured activation energies of eliminations from silanes, halodisilanes and germanes in the gas, r²SCAN+rVV10 with zero-point terms was off by 0.18 eV on average (8%), and missed our mark on the changes between like reactions (0.28 eV off, or about 100% of their mean size). On those molecules ωB97M-V (7%) and CCSD(T) (5%) met our marks. The highest step of one atom's removal didn't predict the measured activation energies of eight whole etches of Si and SiO₂, and missed our mark. Three of those, all by halogens or their atoms, had a stage for which no path to a stable product was found, and the other five were off by 0.8 eV on average (about 80%). RPBE has no dispersion term, so can put a state that dispersion binds, as it does a large adsorbed molecule, far too high. The methods' agreement is therefore also counted without it. A value “on a cluster” is a hybrid's on the slab, corrected to the named method on a cluster that is cut from it, and so isn't independent of that hybrid's."], "members": [{"member": "to *Si (a back bond)", "note": "Its own record lists a doubt.", "r²SCAN+rVV10": 0.29, "CCSD(T) on a cluster": 0.32, "HSE06-D3(BJ)": 0.36, "rev-vdW-DF2": 0.31, "RPBE": 0.78, "ωB97M-V": 0.22}, {"member": "to *SiH (a dimer bond)", "note": "Its own record lists a doubt. It's to the lowest product found. The path's own is -0.35 eV in r²SCAN+rVV10. ", "r²SCAN+rVV10": -0.41, "CCSD(T) on a cluster": -0.48, "HSE06-D3(BJ)": -0.38, "rev-vdW-DF2": -0.36, "RPBE": 0.22, "ωB97M-V": -0.55}], "agreement": {"margin": 0.03, "all methods but CCSD(T) on a cluster and RPBE": {"on_each_member's_sign": {"agree": 2, "disagree": 0}, "on_each_pair's_order": {"agree": 1, "disagree": 0}}, "all methods": {"on_each_member's_sign": {"agree": 1, "disagree": 1}, "on_each_pair's_order": {"agree": 1, "disagree": 0}}, "HSE06-D3(BJ) against r²SCAN+rVV10": {"on_each_member's_sign": {"agree": 2, "disagree": 0}, "on_each_pair's_order": {"agree": 1, "disagree": 0}, "mean_difference": 0.05, "mean_absolute_difference_as_percent_of_the_mean_size": 14.3, "mean_absolute_difference_in_changes_between_members_as_percent_of_their_mean_size": 5.7}, "rev-vdW-DF2 against r²SCAN+rVV10": {"on_each_member's_sign": {"agree": 2, "disagree": 0}, "on_each_pair's_order": {"agree": 1, "disagree": 0}, "mean_difference": 0.035, "mean_absolute_difference_as_percent_of_the_mean_size": 10.0, "mean_absolute_difference_in_changes_between_members_as_percent_of_their_mean_size": 4.3}, "ωB97M-V against r²SCAN+rVV10": {"on_each_member's_sign": {"agree": 2, "disagree": 0}, "on_each_pair's_order": {"agree": 1, "disagree": 0}, "mean_difference": -0.105, "mean_absolute_difference_as_percent_of_the_mean_size": 30.0, "mean_absolute_difference_in_changes_between_members_as_percent_of_their_mean_size": 10.0}, "CCSD(T) on a cluster against r²SCAN+rVV10": {"on_each_member's_sign": {"agree": 2, "disagree": 0}, "on_each_pair's_order": {"agree": 1, "disagree": 0}, "mean_difference": -0.02, "mean_absolute_difference_as_percent_of_the_mean_size": 14.3, "mean_absolute_difference_in_changes_between_members_as_percent_of_their_mean_size": 14.3}, "RPBE against r²SCAN+rVV10": {"on_each_member's_sign": {"agree": 1, "disagree": 1}, "on_each_pair's_order": {"agree": 1, "disagree": 0}, "mean_difference": 0.56, "mean_absolute_difference_as_percent_of_the_mean_size": 160.0, "mean_absolute_difference_in_changes_between_members_as_percent_of_their_mean_size": 20.0}}}]}